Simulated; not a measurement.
{"formula": "ScFe4In", "space_group": "F-43m", "property": "plasma frequency and Fermi velocity", "method": {"name": "r²SCAN", "program": "The DFT code and BoltzTraP2 26.3.1", "known_error": "In our tests on 28 metals, its plasma frequencies missed the measured ones by 13% in the median and were mostly too high, most of all in the magnets Fe and FeSn, at 1.7 and 2.6 times the measured."}, "notes": ["BoltzTraP2 interpolated the bands from 3276 irreducible k-points. The sums over the Fermi surface are at 300 K, without spin–orbit coupling. The plasma frequency is Drude's, unscreened. All electrons are taken to have one mean free path λ, which isn't calculated. Correlations that make electrons heavier are left out.", "These are the figures of the magnetic order that is given, and can change much with that order.", "The remaining notes are on the crystal's structure and ground state.", "r²SCAN puts the magnetic metals Cr, Fe and Co too low in energy beside many of their compounds, so one that has been made can seem unstable, most of all where that element is among its competing phases.", "r²SCAN can give a metal moments that are too large, or that the real one lacks, and can choose the wrong order."], "structure": {"cell": {"a": 7.085}, "sites": [["Sc", "4a", 0, 0, 0], ["Fe", "16e", 0.6259, 0.6259, 0.6259], ["In", "4c", 0.25, 0.25, 0.25]], "relaxed_in": "r²SCAN", "starting_structure": "a calculated one, made by putting other elements into a structure from the Materials Project or the Crystallography Open Database and relaxing it with the learned potential PET-OMat"}, "values": {"plasma_frequency_eV": 3.11, "rms_fermi_velocity_1e5_m_per_s": 2.55, "resistivity_times_mean_free_path_1e-16_ohm_m2": 16.4, "spin_polarisation_of_current_percent": 58}, "ground_state": {"method": "r²SCAN", "program": "dft", "energy_above_hull_meV_per_atom": 87, "magnetic_order": "ferromagnetic"}, "notes_on_the_results": {"notes": ["The mean plasma frequency is 2.76 eV for the majority spin and 1.43 eV for the minority spin, which add in squares. In these sums the two spins have 0.28 and 0.56 states per eV and atom, with root-mean-square velocities of 3.89 and 1.45 × 10⁵ m/s. With one relaxation time, the current's spin polarisation is 58%, in favour of the majority spin."]}, "run_times": {"this_property": ["r²SCAN single point with band energies, 2 runs (6 atoms, 1,024 k-points, spin-polarised): 15 s (bands at 35 k-points) and 21 s (bands at 84 k-points) on 4 vCPUs (AMD EPYC).", "r²SCAN single point with band energies, 14 runs (6 atoms, 1,024 k-points, spin-polarised): from 14 s (bands at 195 k-points) to 29 s (bands at 656 k-points) on 16 vCPUs (AMD EPYC), summing to 5.1 min.", "BoltzTraP2, band interpolation and Boltzmann transport, 5 runs (6 atoms): from 12 s (11 bands, 195 irreducible k-points) to 48 s (11 bands, 1,240 irreducible k-points) on 4 vCPUs (AMD EPYC), summing to 1.9 min.", "BoltzTraP2, band interpolation and Boltzmann transport (6 atoms, 11 bands, 3,276 irreducible k-points): 2.9 min on 32 vCPUs (AMD EPYC).", "Together these used 3.1 vCPU-hours."]}}